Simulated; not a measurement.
{"formula": "Zn2Sn2SbP3", "space_group": "C2", "property": "surface energy and band edges", "of": {"face": "(0 0 1)", "terminations": ["Sb, with Zn at 0.72 Å beneath it as cut", "Zn, with P at 0.49 Å beneath it as cut"]}, "method": {"name": "r²SCAN+rVV10 on a slab, with HSE06 for the band edges that are marked so", "program": "dft", "known_error": "We haven't tested such a face's values against measurement."}, "notes": ["The surface stress is rough: in our test on one face of a metal, it went from 0.8 to 1.9 N/m with the mesh and the thickness.", "The cut breaks 5.3 Zn–P (2.39 Å), 2.7 Sn–Sb (2.75 Å) and 2.7 Zn–Sb (2.61 Å) bonds per nm², for the two new faces together.", "The slab's two sides differ, so its energy and stress are their means, and any pair of numbers is in the order of the terminations.", "The slab is bare and stoichiometric. A learned potential (PET-OMat) chose its cut and starting positions, from which r²SCAN+rVV10 relaxed it, with its middle held. A reconstruction may have been missed.", "The values leave out spin–orbit coupling.", "The remaining notes are on the crystal's structure and ground state.", "Without spin–orbit coupling, a narrow gap in r²SCAN+rVV10 of a compound of Sb, Te, Hg or Tl can be too wide as well as too narrow."], "caution": "Some of these results are doubtful; see the notes after them.", "structure": {"cell": {"a": 12.957, "b": 5.784, "c": 5.799, "beta": 116.56}, "sites": [["Zn", "4c", 0.1353, 0, 0.8619], ["Sn", "4c", 0.1284, 0.5349, 0.3912], ["Sb", "2a", 0, 0.2332, 0], ["P", "2b", 0, 0.7947, 0.5], ["P", "4c", 0.25, 0.2703, 0.7678]], "relaxed_in": "r²SCAN+rVV10", "starting_structure": "a calculated one from the Open Quantum Materials Database", "slab": {"atoms": 32, "thickness_A": 20.7, "surface_cell": {"a": 5.78, "b": 7.09, "gamma": 65.9}}}, "values": {"mean_surface_energy_J_per_m2": 0.89, "ionisation_energy_eV": null, "electron_affinity_eV": null, "mean_tensile_surface_stress_averaged_over_directions_N_per_m": 1.6, "outer_atoms_move_out_from_slab_middle_A": [{"Sb": 0.02}, {"Zn": -0.87}]}, "ground_state": {"method": "r²SCAN+rVV10", "program": "dft", "energy_above_hull_meV_per_atom": 32, "magnetic_order": "none"}, "notes_on_the_results": {"notes": ["Once relaxed, the slab seems to have an electric field inside, which tilts its levels from one face to the other. So its levels are unreliable, and aren't given as values.", "The slab has no gap, because its faces have states of their own or charge passes between them. Moments or a larger reconstruction could open a gap and lower the energy.", "Another cut of this face gives 0.82 J/m², as the mean of its two sides.", "Another cut of this face gives 0.84 J/m²."]}, "run_times": {"this_property": ["The learned potential PET-OMat, first guess at the structure, which DFT may not use (8 atoms): 10 s on 4 vCPUs (AMD EPYC).", "The learned potential PET-OMat, screening and relaxations of candidate slabs, 3 runs (at most 128 atoms): from 56 s (1 face) to 3.3 min (15 faces) on 16 vCPUs (Intel Xeon), summing to 5.2 min.", "r²SCAN+rVV10 single point, 31 runs: from 12 s (16 atoms, 90 k-points) to 4.1 min (32 atoms, 80 k-points, cell with vacuum) on 16 vCPUs, summing to 35 min.", "r²SCAN+rVV10 single point, 5 runs: from 25 s (8 atoms, 140 k-points) to 79 s (48 atoms, 15 k-points, cell with vacuum) on 4 vCPUs, summing to 4.0 min.", "r²SCAN+rVV10 relaxation in a fixed cell (24 atoms, 16 k-points, cell with vacuum, 8 steps): 3.0 min on 4 vCPUs (Intel Xeon 6975P-C).", "r²SCAN+rVV10 relaxation in a fixed cell (24 atoms, 42 k-points, cell with vacuum, 4 steps): 6 s on one H100 GPU.", "r²SCAN+rVV10 relaxation in a fixed cell, 10 runs (cell with vacuum): from 22 s (24 atoms, 16 k-points, 4 steps) to 7.4 min (64 atoms, 12 k-points, 10 steps) on 16 vCPUs, summing to 22 min.", "HSE06 single point with band energies (8 atoms, 75 k-points, bands at 3 k-points): 18 s on 16 vCPUs (AMD EPYC).", "r²SCAN+rVV10 single point with band energies, 2 runs (8 atoms, bands at 1 k-point): 14 s (75 k-points) and 21 s (5×5×5 k-mesh) on 4 vCPUs (Intel Xeon).", "r²SCAN+rVV10 single point with band energies, 3 runs (64 atoms, cell with vacuum): from 91 s (15 k-points, bands at 18 k-points) to 4.6 min (15 k-points, bands at 22 k-points) on 16 vCPUs, summing to 10 min.", "HSE06 single point, 5 runs (cell with vacuum): from 84 s (24 atoms, 12 k-points) to 4.5 min (48 atoms, 6 k-points) on 16 vCPUs (Intel Xeon), summing to 16 min.", "Together these used 24 vCPU-hours and 6 s of an H100.", "These runs were for 7 cuts of its faces together."]}}